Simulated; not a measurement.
{"formula": "MgGa2TeSe3", "space_group": "P1", "property": "band gap", "method": {"name": "HSE06, without phonons or spin–orbit coupling, but for the values that name the coupling", "program": "dft", "known_error": "In our tests on 150 semiconductors to which it gave 1 to 4 eV, HSE06 missed the measured gap by 0.3 eV on average, and was up to about 1 eV too narrow in ionic ones."}, "notes": ["The change that spin–orbit coupling makes to the gap is from HSE06 made self-consistent with it.", "In our tests on 16 gaps under 4 eV, HSE06 with the coupling was 0.2 eV narrower than measured on average, and it can be 1 eV narrower in an ionic crystal."], "values": {"band_gap_eV": 2.63, "gap_type": "direct", "valence_top_at": "Γ", "conduction_bottom_at": "Γ", "least_direct_gap_eV": 2.63, "band_gap_with_spin_orbit_eV": 2.49, "least_direct_gap_with_spin_orbit_eV": 2.49}, "structure": {"cell": {"a": 5.793, "b": 5.902, "c": 6.788, "alpha": 114.2, "beta": 114.46, "gamma": 91.08}, "sites": [["Mg", "1a", 0, 0, 0], ["Ga", "1a", 0.2162, 0.741, 0.4792], ["Ga", "1a", 0.4719, 0.5121, 0.9875], ["Te", "1a", 0.5948, 0.1405, 0.7038], ["Se", "1a", 0.0963, 0.6036, 0.7213], ["Se", "1a", 0.3761, 0.402, 0.2564], ["Se", "1a", 0.8447, 0.8723, 0.2533]], "relaxed_in": "r²SCAN+rVV10", "starting_structure": "a calculated one from the Open Quantum Materials Database"}, "ground_state": {"method": "r²SCAN+rVV10", "program": "dft", "energy_above_hull_meV_per_atom": 23, "band_gap_eV": 2.22, "band_gap_with_spin_orbit_eV": 2.1, "magnetic_order": "none"}, "run_times": {"this_property": ["HSE06 single point with band energies, 2 runs (7 atoms, bands at 1 k-point): 16 s (3×3×3 k-mesh) and 34 s (4×4×4 k-mesh) on 16 vCPUs (AMD EPYC).", "HSE06+SOC single point with band energies (7 atoms, 3×3×3 k-mesh, bands at 1 k-point): 2.0 min on 16 vCPUs (AMD EPYC).", "Together these used 45 vCPU-minutes."]}}